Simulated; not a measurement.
{"formula": "Ca6HfO8", "space_group": "Fm-3m", "property": "point defect", "of": {"defect": "Co on Hf's site"}, "method": {"name": "r²SCAN supercell at one k-point, searched from several starting structures in PBEsol, relaxed in VASP, given its energies by single points in our DFT code, corrected for its size, and set against HSE06's band edges", "program": "VASP 6.6.1 for the supercells' structures, with our DFT code for their energies, our DFT code for the band edges and the permittivity, and pydefect 0.10.1 for the correction", "known_error": "Twenty-nine levels of Ti to Cu, nearly all in tetrahedral semiconductors, were 0.2 eV from measured ones on average, but both in gaps of over 3.5 eV were 0.8 too high; formation energies were 0.5 eV off for Schottky and Frenkel pairs, nearly all in halides, and a like calculation of neutral oxygen vacancies was 0.8 eV off. All those tests but the oxygen vacancies' had VASP's energies for the supercells, and not our DFT code's. The cells weren't relaxed again in our DFT code, which would usually change the energies only slightly. A capture's relaxation and emission peak are more sensitive to that."}, "notes": ["The remaining notes are on the crystal's structure and ground state.", "The gap in r²SCAN is typically 20 to 30% too narrow, by our tests."], "caution": "Some of these results are doubtful; see the notes after them.", "structure": {"cell": {"a": 9.529}, "sites": [["Ca", "24d", 0, 0.25, 0.25], ["Hf", "4a", 0, 0, 0], ["O", "8c", 0.25, 0.25, 0.25], ["O", "24e", 0.2202, 0, 0]], "relaxed_in": "r²SCAN", "starting_structure": "a calculated one from the Materials Project"}, "values": {"host_band_gap_eV": 5.85, "stable_charges": [2, 1, 0, -1, -2, -3], "further_charges_may_be_stable": true, "transition_levels": [{"charges": "+2/+1", "above_valence_band_eV": 0.36, "below_conduction_band_eV": 5.48}, {"charges": "+1/0", "above_valence_band_eV": 1.32, "below_conduction_band_eV": 4.53}, {"charges": "0/-1", "above_valence_band_eV": 2.6, "below_conduction_band_eV": 3.25}, {"charges": "-1/-2", "above_valence_band_eV": 3.77, "below_conduction_band_eV": 2.08}, {"charges": "-2/-3", "above_valence_band_eV": 5.42, "below_conduction_band_eV": 0.43}], "formation_energy_with_fermi_level_at_valence_band_top_eV": {"+2": -0.89, "+1": -0.53, "0": 0.79, "-1": 3.39, "-2": 7.16, "-3": 12.58}, "formation_energy_with_fermi_level_in_mid_gap_eV": 0.47, "growth_for_these_energies": {"favours_the_defect": "most", "chemical_potentials_from_elements_at_0_K_eV": {"Co": -1.85, "Hf": -9.63}, "in_equilibrium_with": ["the phases into which the crystal would decompose, in its place", "O₂ gas at 1000 K and 1 bar", "solid CaO from the Materials Project", "solid CaHfO₃ from the Materials Project", "solid Ca₂Co₅O₁₀ (structure by analogy)"]}, "unpaired_electrons": {"+2": 3, "+1": 2, "0": 1, "-1": 0, "-2": 3, "-3": 2}, "capture_of_a_carrier": {"charge_before": 0, "captures": "electron", "zero_phonon_line_eV": 3.25, "relaxation_energy_eV": 0.8, "mean_phonon_energy_meV": 64, "huang_rhys_factor": 12.3, "classical_barrier_to_nonradiative_capture_eV": 1.89, "emission_peak_if_radiative_eV": 2.45, "emission_width_at_300_K_eV": 0.58}}, "ground_state": {"method": "r²SCAN", "program": "our DFT code", "energy_above_hull_meV_per_atom": 12, "magnetic_order": "none"}, "notes_on_the_results": {"notes": ["Charges from +3 to −3 were calculated, in a supercell of 60 atoms whose images lie 9.5 Å apart. There, at one mean-value k-point, away from Γ, VASP relaxed 35 defect structures with PBEsol, and then, with r²SCAN, the best at each charge that the defect held. A relaxation stops, often at its first step in the second functional, once it is predicted to gain under 4 meV more in the first or 8 meV in the second, and that gain is counted. One that runs out of steps may have up to 50 meV left. The size correction (after Kumagai and Oba) uses a static permittivity of 12.4.", "Aligned by the mean electrostatic potential, HSE06's valence-band top lies 0.72 eV below r²SCAN's, and its conduction-band bottom 0.39 eV above r²SCAN's, whose gap is 4.73 eV with the supercell's settings. These values leave out spin–orbit coupling, which narrows the ground state's gap by 0.04 eV. Unless it is said below, a deep level stays put while those edges move, so its depth changes by that edge's shift.", "The formation energies and levels are from single points in our DFT code with r²SCAN, at the same k-point, on the structures that VASP relaxed: the perfect cell's and the defect's at charges of +3, +2, +1, 0, −1, −2 and −3. The elements' energies are our DFT code's too, as the chemical potentials are. The structures, the spins, the orbitals that decide which states count and the relaxation that follows a capture are VASP's. So are r²SCAN's own gap and band edges above, and the energy by which the perfect crystal traps a carrier, which therefore compares only roughly with the energies here.", "At a charge of −1, it has 6 O at 2.03 Å, where Hf had 6 O at 2.10 Å. At a charge of −2, with three unpaired electrons and 89% of the atoms' spin on one Co, it has 6 O at 2.15 to 2.31 Å, where Hf had 6 O at 2.10 Å. At a charge of 0, with one unpaired electron and 95% of the atoms' spin on one Co, it has 6 O at 1.96 Å, where Hf had 6 O at 2.10 Å. At a charge of +1, with two unpaired electrons and 86% of the atoms' spin on one Co, it has 6 O at 1.91 Å, where Hf had 6 O at 2.10 Å. At a charge of −3, with two unpaired electrons and 91% of the atoms' spin on one Co, it has 6 O at 2.31 to 2.34 Å, where Hf had 6 O at 2.10 Å.", "These energies put the crystal 12 meV per atom above its competing phases of other formulas, which is within the functional's error, so it is taken as level with them, which narrows the chemical potentials' range or fixes them.", "At a charge of 0 the defect can capture an electron from the conduction-band bottom, which frees 3.25 eV. The atoms then move, by 0.9 amu^½ Å in mass-weighted distance, and give 0.80 eV to phonons, so the emission peaks at 2.45 eV. Of that relaxation, 0.41 eV is the correction for the cell's size, mostly for the ions' polarisation beyond it. The motion and its forces are only those within the cell. By the forces that set off that motion, the phonons' mean energy is 64 meV, and so the Huang–Rhys factor is 12. That makes the band 0.53 eV wide at half its height in the cold, and 0.58 eV at 300 K. The two states' parabolas cross 1.9 eV up, which is the classical barrier to capture without light. Any error in HSE06's gap passes into these energies. Stiff modes rule the phonons' mean energy, so the Huang–Rhys factor is a lower bound. This isn't the light of a transition within Co's own d or f shells, which wasn't calculated. In our tests in GaN, this method's emission peaks were 0.15 to 0.9 eV too low.", "Where Co has a partly filled d or f shell, its levels are less sure, since r²SCAN misplaces such a shell. At a charge of +3 a state with four unpaired electrons lay lowest in PBEsol, but had some of its charge in a band. So the one that was kept, with no unpaired electrons, may be an excited state, and that charge more stable than it seems.", "With the Fermi level at the valence-band top, the formation energy is 0.54 eV at a charge of +3. By these runs that charge is never stable, and in a larger cell the defect may not keep it.", "O₂ is taken as no richer than at 1000 K and 1 bar, and all else is at 0 K. With the Fermi level less than 0.53 eV above the valence-band top, or less than 2.46 eV below the conduction-band bottom, its energy is below zero, so it would form until it had pushed the Fermi level back.", "The size correction reaches 1.7 eV, so the energy at a charge of −3 is less sure. The level (+2/+1) lies inside r²SCAN's own valence band, and would leave the gap if it moved with that edge to HSE06's. By this method, the last hole at a charge of +2 is bound hardly more deeply, if at all, than one that traps itself in the perfect crystal, which gains 0.51 eV with its self-interaction avoided. So it may belong or pass to the host, and that charge may not be stable. Its structure at a charge of +2 isn't described here, and may differ by bonds that are broken or made. Only the nearest neighbours are listed, so longer bonds may be left out. HSE06 often makes so wide a gap too narrow, by a few tenths of an eV or, in the widest, by over 2 eV, so levels may lie further from one edge or both than is given, and one just inside the true gap may be missed. The edges' error also passes into the formation energies of charged states, and of those with a shallow or localised carrier."]}, "run_times": {"this_property": ["Our DFT code, r²SCAN single point, 9 runs: from 7 s (15 atoms, 4×4×4 k-mesh) to 3.1 min (60 atoms, 1 k-point, spin-polarised, charged cell) on 4 vCPUs, summing to 12 min.", "Our DFT code, HSE06 single point (15 atoms, 3×3×3 k-mesh): 24 s on 16 vCPUs (AMD EPYC).", "Our DFT code, r²SCAN single point with band energies (15 atoms, 5×5×5 k-mesh, bands at 4 k-points): 7 s on 4 vCPUs (AMD EPYC).", "Our DFT code, r²SCAN DFPT Γ-point phonons, permittivity and Born charges with their ground state (15 atoms, 4×4×4 k-mesh, further k-points of its own for the field's response): 23 s on 16 vCPUs (AMD EPYC).", "pydefect, finite-size charge corrections, 43 runs: 2 to 4 s each on 4 vCPUs (AMD EPYC), summing to 1.9 min.", "Its runs, timed or not, include those on the perfect crystal, and any on an element, but not those behind its hull of competing phases."]}}